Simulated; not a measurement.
{"formula": "Cs4LaAc3S8", "space_group": "R-3m", "property": "band gap under pressure", "method": {"name": "r²SCAN+rVV10, from cells of slightly less and more volume with the shape and atoms relaxed, at 0 K", "program": "dft", "known_error": "In our tests of r²SCAN on nine mostly stiff crystals without moments, the gap's dE/d ln V was on average 1.0 eV from the measured one and its dE/dP 7 meV per GPa, though a soft crystal's error per GPa can be many times that."}, "notes": ["The slopes leave out spin–orbit coupling, which can change them.", "The remaining notes are on the crystal's structure and ground state.", "The gap in r²SCAN+rVV10 is typically 20 to 30% too narrow, by our tests."], "values": {"gap_slope_with_pressure_meV_per_GPa": -39.0, "gap_slope_with_log_volume_eV": 1.53, "least_direct_gap_slope_with_log_volume_eV": null, "hydrostatic_bulk_modulus_GPa": 39.2}, "structure": {"cell": {"a": 8.835, "c": 24.16}, "sites": [["Cs", "3a", 0, 0, 0], ["Cs", "9e", 0.5, 0, 0], ["La", "3b", 0, 0, 0.5], ["Ac", "9d", 0.5, 0, 0.5], ["S", "6c", 0, 0, 0.232], ["S", "18h", 0.1633, 0.8367, 0.5642]], "relaxed_in": "r²SCAN+rVV10", "starting_structure": "a calculated one from the Alexandria database"}, "ground_state": {"method": "r²SCAN+rVV10", "program": "dft", "energy_above_hull_meV_per_atom": 3, "band_gap_eV": 2.89, "band_gap_with_spin_orbit_eV": 2.81, "magnetic_order": "none"}, "notes_on_the_results": {"notes": ["With 2% less and more volume (steps of 0.02 in ln V), and the shape and atoms relaxed, the pressure changes by +0.82 and −0.75 GPa, which is a bulk modulus of 39.2 GPa. Each 1% of volume changes a by 0.31% and c by 0.38%.", "The r²SCAN+rVV10 gap changes by −33 meV when squeezed and by +28 meV when stretched, so dE/d ln V is 1.53 eV and dE/dP is −39.0 meV per GPa.", "The least direct gap is given no slope, since the cell folds the bands of a smaller one."]}, "run_times": {"this_property": ["r²SCAN+rVV10 relaxation in a fixed cell, 5 runs (16 atoms, 108 k-points): from 42 s (1 step) to 67 s (3 steps) on 16 vCPUs (Intel Xeon), summing to 4.5 min.", "r²SCAN+rVV10 single point with band energies, 3 runs (16 atoms, bands at 24 k-points): from 9 s (25 k-points) to 83 s (16 k-points) on 16 vCPUs, summing to 1.9 min.", "Together these used 1.7 vCPU-hours."]}}